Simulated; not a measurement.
{"formula": "Ca3RhP2", "space_group": "Pnma", "property": "relaxed structure and formation energy", "method": {"name": "r²SCAN", "program": "dft", "known_error": "On compounds other than oxides and halides in our tests, it missed measured formation enthalpies by 0.06 eV per atom and volumes by 1.6% on average. Its competing phases and elements may have used any of our builds. Put on one zero, their energies agreed within 0.13 meV per atom in nine of ten, but about one magnetic run in fifty ended in another state."}, "notes": ["A learned potential took the relaxation's first steps, and DFT finished it. No distortion of lower symmetry was looked for, except any that an order of spins or orbitals brings, so the crystal may be unstable against one.", "The hull is built from a list of measured and predicted phases of these elements, in the same method. Most of those were relaxed by a learned potential and then loosely by DFT, which in a few left the potential's cell as it was.", "In our tests the cohesive energies of 22 transition metals missed by 0.4 eV per atom on average, and a compound carries its elements' errors in proportion.", "The states at the Fermi level are averaged over about 0.1 eV.", "A label such as Ca1 counts that element's sites, in the structure's order.", "The formation energy is relative to fcc Ca, fcc Rh and black P (measured enthalpies usually start from red P or else from white P, which lies higher).", "Our list of phases has no other structure of this formula, so none was compared."], "structure": {"cell": {"a": 11.277, "b": 4.07, "c": 11.678}, "sites": [["Ca", "4c", 0.0608, 0.25, 0.1203], ["Ca", "4c", 0.2043, 0.25, 0.8038], ["Ca", "4c", 0.3797, 0.25, 0.0513], ["Rh", "4c", 0.1271, 0.25, 0.3604], ["P", "4c", 0.3046, 0.25, 0.483], ["P", "4c", 0.4747, 0.25, 0.8106]], "relaxed_in": "r²SCAN", "before_relaxation": {"source": "a calculated one from the Alexandria database", "space_group": "Pnma", "cell": {"a": 11.31, "b": 4.093, "c": 11.71}, "sites": [["Ca", "4c", 0.061, 0.25, 0.1191], ["Ca", "4c", 0.2026, 0.25, 0.8042], ["Ca", "4c", 0.3795, 0.25, 0.051], ["Rh", "4c", 0.1268, 0.25, 0.3595], ["P", "4c", 0.3045, 0.25, 0.4827], ["P", "4c", 0.4743, 0.25, 0.8093]]}}, "values": {"formation_energy_eV_per_atom": -1.13, "energy_above_hull_meV_per_atom": 65, "cohesive_energy_eV_per_atom": 4.21, "band_gap_eV": 0.0, "states_at_fermi_level_per_eV_per_atom": 0.3, "unenhanced_sommerfeld_coefficient_mJ_per_K2_per_mol_of_atoms": 0.7, "density_g_per_cm3": 3.53, "volume_Å3_per_atom": 22.33, "magnetic_order": "none", "dimensions_of_bonding": 3, "is_polar": false, "nearest_neighbours_Å": {"Rh–P": 2.41, "Ca–Rh": 2.86}, "neighbours": {"Ca1": "1 Rh at 2.90 Å, 5 P (2 at 3.00, 2 at 3.04 and 1 at 3.13 Å) and 5 Ca (1 at 3.69, 2 at 3.72 and 2 at 3.73 Å)", "Ca2": "2 Rh at 2.86 Å, 4 P (1 at 2.91, 2 at 2.92 and 1 at 3.05 Å) and 5 Ca (1 at 3.50, 2 at 3.71 and 2 at 3.72 Å)", "Ca3": "3 Rh (1 at 2.97 and 2 at 3.02 Å), 5 P (1 at 3.01, 2 at 3.02 and 2 at 3.07 Å) and 6 Ca at 3.50 to 3.71 Å", "Rh": "3 P (2 at 2.41 and 1 at 2.46 Å) and 6 Ca at 2.86 to 3.02 Å [RhP₃ trigonal plane]", "P1": "1 Rh at 2.46 Å and 7 Ca at 2.92 to 3.13 Å", "P2": "2 Rh at 2.41 Å (115° apart) and 7 Ca at 2.91 to 3.07 Å"}, "lowest_mixture_of_other_formulas": [{"formula": "Ca3Rh2P2", "space_group": "Pbcm", "share_of_atoms": 0.583, "formation_energy_eV_per_atom": -1.096, "structure_is_from": "Alexandria"}, {"formula": "Ca3P2", "space_group": "C2/m", "share_of_atoms": 0.417, "formation_energy_eV_per_atom": -1.334, "structure_is_from": "OQMD"}], "energy_above_that_mixture_meV_per_atom": 65}, "notes_on_the_results": {"notes": ["Through its 5 P, Ca1 shares edges with 9 Ca and 1 Rh, and corners with 12 Ca (Ca–P–Ca 81 to 154°) and 5 Rh. Through its 4 P, Ca2 shares a face with 1 Ca, edges with 3 Ca and 2 Rh, and corners with 15 Ca (Ca–P–Ca 76 to 151°) and 2 Rh. Through its 5 P, Ca3 shares a face with 1 Ca, edges with 6 Ca and 3 Rh, and corners with 15 Ca (Ca–P–Ca 76 to 154°) and 2 Rh. Through its 3 P, Rh shares edges with 6 Ca, and corners with 9 Ca and 2 Rh (Rh–P–Rh 115°).", "No lower state came from starting with parallel or opposed spins."]}, "run_times": {"relaxation_and_ground_state": ["The learned potential PET-MAD, first guess at the structure, which DFT may not use (24 atoms): 15 s on 4 vCPUs (Intel Xeon).", "r²SCAN single point (24 atoms, 20 k-points, spin-polarised): 2.3 min on 4 vCPUs (Intel Xeon).", "r²SCAN single point, 10 runs: from 12 s (24 atoms, 84 k-points, light settings) to 1.8 min (48 atoms, 54 k-points, spin-polarised, light settings) on 16 vCPUs, summing to 6.8 min.", "r²SCAN relaxation (24 atoms, 84 k-points, 6 steps): 40 s on 16 vCPUs (Intel Xeon).", "r²SCAN single point with band energies (24 atoms, 90 k-points, bands at 111 k-points): 33 s on 16 vCPUs (Intel Xeon).", "Together these used 2.3 vCPU-hours."]}}